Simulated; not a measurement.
{"formula": "La4Pd5Pt2", "space_group": "P2/m", "property": "plasma frequency and Fermi velocity", "method": {"name": "r²SCAN", "program": "The DFT code and BoltzTraP2 26.3.1", "known_error": "In our tests on 28 metals, its plasma frequencies missed the measured ones by 13% in the median and were mostly too high, most of all in the magnets Fe and FeSn, at 1.7 and 2.6 times the measured."}, "notes": ["BoltzTraP2 interpolated the bands from 1656 irreducible k-points. The sums over the Fermi surface are at 300 K, without spin–orbit coupling. The plasma frequency is Drude's, unscreened. All electrons are taken to have one mean free path λ, which isn't calculated. Correlations that make electrons heavier are left out."], "values": {"plasma_frequency_eV": 2.81, "rms_fermi_velocity_1e5_m_per_s": 3.52, "resistivity_times_mean_free_path_1e-16_ohm_m2": 25.1, "lowest_plasma_frequency_eV": 2.62, "highest_plasma_frequency_eV": 3.16, "resistivity_times_mean_free_path_along_best_axis_1e-16_ohm_m2": 20.9, "resistivity_times_mean_free_path_along_worst_axis_1e-16_ohm_m2": 28.3}, "structure": {"cell": {"a": 7.245, "b": 4.013, "c": 8.542, "beta": 94.01}, "sites": [["La", "2m", 0.255, 0, 0.602], ["La", "2m", 0.2635, 0, 0.1211], ["Pd", "1b", 0, 0.5, 0], ["Pd", "2n", 0.0201, 0.5, 0.3264], ["Pd", "2n", 0.3393, 0.5, 0.8696], ["Pt", "2n", 0.4044, 0.5, 0.355]], "relaxed_in": "r²SCAN", "starting_structure": "a calculated one from the Alexandria database"}, "ground_state": {"method": "r²SCAN", "program": "dft", "energy_above_hull_meV_per_atom": 30, "magnetic_order": "none"}, "notes_on_the_results": {"notes": ["The plasma frequency is 3.16 eV at 6° from c and 2.62 across that direction, with a root mean square of 2.81. On their own k-mesh, these sums have 0.55 states per eV and atom at the Fermi level.", "The resistivity times λ is 20.9 × 10⁻¹⁶ Ω m² at 4° from c, 27.5 at 4° from the normal to the bc plane and 28.3 along b, with a harmonic mean of 25.1."]}, "run_times": {"this_property": ["r²SCAN single point with band energies, 8 runs (11 atoms, 192 k-points): from 15 s (bands at 95 k-points) to 39 s (bands at 828 k-points) on 16 vCPUs (AMD EPYC), summing to 3.7 min.", "BoltzTraP2, band interpolation and Boltzmann transport, 4 runs (11 atoms): from 2 s (5 bands, 95 irreducible k-points) to 11 s (6 bands, 1,656 irreducible k-points) on 4 vCPUs (AMD EPYC), summing to 22 s.", "Together these used 60 vCPU-minutes."]}}